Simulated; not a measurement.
{"formula": "PtSi3P2", "space_group": "P1", "property": "elastic stiffness", "method": {"name": "r²SCAN, from the stresses under strains of about 1% with the atoms relaxed, at 0 K", "program": "dft", "known_error": "In our tests of r²SCAN on semiconductors and insulators without moments, the bulk modulus was typically 6% from the measured one (167 crystals), and the shear modulus 4%, mostly too high (57)."}, "notes": ["The constants are the independent ones, in Voigt's notation, with x along a and y in the plane of a and b.", "The first three moduli are a polycrystal's, as Hill's means of Reuss's and Voigt's bounds, and they give the sound speeds and the Debye temperature. The hydrostatic bulk modulus is a single crystal's, in the limit of zero pressure. The minimum conductivity is Cahill's estimate of what vibrations alone would carry in the same solid fully disordered, at high temperature, and isn't the crystal's.", "An elastically stable crystal can still have unstable vibrations.", "The values leave out spin–orbit coupling."], "structure": {"cell": {"a": 4.867, "b": 5.502, "c": 8.104, "alpha": 91.51, "beta": 93.48, "gamma": 108.03}, "sites": [["Pt", "1a", 0, 0, 0], ["Pt", "1a", 0.1471, 0.283, 0.442], ["Si", "1a", 0.2045, 0.7375, 0.8379], ["Si", "1a", 0.3245, 0.0389, 0.2457], ["Si", "1a", 0.5012, 0.3093, 0.6743], ["Si", "1a", 0.7083, 0.6156, 0.1107], ["Si", "1a", 0.8134, 0.2471, 0.1961], ["Si", "1a", 0.8156, 0.8932, 0.5152], ["P", "1a", 0.339, 0.403, 0.9204], ["P", "1a", 0.4431, 0.682, 0.3273], ["P", "1a", 0.6424, 0.9779, 0.7593], ["P", "1a", 0.9427, 0.5555, 0.6046]], "relaxed_in": "r²SCAN", "starting_structure": "a calculated one from the Materials Project"}, "values": {"bulk_modulus_GPa": 134, "shear_modulus_GPa": 91.3, "young_modulus_GPa": 223, "poisson_ratio": 0.22, "elastically_stable": true, "elastic_constants_GPa": {"C11": 208, "C12": 79.2, "C13": 99.8, "C22": 280, "C23": 62.7, "C33": 235, "C44": 92.3, "C55": 124, "C66": 112, "C14": 11.8, "C15": 2.4, "C16": -12.0, "C24": -30.5, "C25": -27.1, "C26": 13.6, "C34": 18.0, "C35": 16.8, "C36": -8.3, "C45": -9.3, "C46": -23.7, "C56": 6.7}, "density_g_per_cm3": 5.51, "hydrostatic_bulk_modulus_GPa": 133, "bulk_modulus_bounds_GPa": [133, 134], "shear_modulus_bounds_GPa": [84.8, 97.8], "universal_anisotropy_index": 0.77, "bulk_over_shear_modulus": 1.47, "young_moduli_along_x_y_z_GPa": [152, 221, 178], "linear_compressibilities_along_x_y_z_per_TPa": [2.79, 2.22, 2.48], "longitudinal_sound_speed_km_per_s": 6.81, "transverse_sound_speed_km_per_s": 4.07, "mean_sound_speed_km_per_s": 4.51, "debye_temperature_K": 520, "minimum_lattice_thermal_conductivity_W_per_m_K": 1.3}, "ground_state": {"method": "r²SCAN", "program": "dft", "energy_above_hull_meV_per_atom": 0, "magnetic_order": "none"}, "notes_on_the_results": {"notes": ["The remaining notes are on the crystal's structure and ground state.", "At its size, the gap in r²SCAN is typically 20 to 40% too narrow, by our tests, and can be under half the real one."]}, "run_times": {"this_property": ["r²SCAN relaxation in a fixed cell for the elastic constants, 12 runs (12 atoms, 280 k-points): from 50 s to 1.8 min (both of those: 4 steps) on 16 vCPUs, summing to 16 min."]}}